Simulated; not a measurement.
{"formula": "ErYCu2O2S2", "space_group": "P4mm", "property": "refractive index and optical absorption", "method": {"name": "r²SCAN by independent particles, moved to HSE06's gap, without excitons, local fields, phonons or spin–orbit coupling", "program": "our DFT code", "known_error": "We have no test with 4f electrons held in the core, and in our tests on 54 other crystals with direct gaps over 1.2 eV, it missed the refractive index measured below the gap by 3% on average."}, "notes": ["The 4f electrons of Er are held in the core, so every transition from or to them is missing, and the real crystal can absorb light below these onsets.", "The onsets share the error of HSE06's gap. In our tests on 80 compounds of Cu or Ag, HSE06 missed the measured gap by 0.35 eV on average, and was usually too narrow.", "The remaining notes are on the crystal's structure and ground state.", "Er is calculated as trivalent, with its 4f electrons held in the core, so their moment and levels are left out. Its PAW file is pslibrary's, regenerated with an added f projector that was set by agreement with VASP.", "r²SCAN puts Cu's and Ag's filled d levels too high, so such a compound's gap is typically 0.6 to 1.1 eV too narrow, and can close."], "structure": {"cell": {"a": 3.788, "c": 8.332}, "sites": [["Er", "1a", 0, 0, 0], ["Y", "1b", 0.5, 0.5, 0.2711], ["Cu", "2c", 0.5, 0, 0.6368], ["O", "2c", 0.5, 0, 0.1325], ["S", "1a", 0, 0, 0.4596], ["S", "1b", 0.5, 0.5, 0.8108]], "relaxed_in": "r²SCAN", "starting_structure": "a calculated one from the Open Quantum Materials Database"}, "values": {"refractive_index_at_long_wavelengths": 2.48, "electronic_permittivity": 6.13, "refractive_index_at_589_nm": 2.61, "refractive_index_at_589_nm_by_polarisation": {"across c": 2.65, "along c": 2.52}, "birefringence_at_long_wavelengths": 0.101, "birefringence_at_589_nm": 0.137, "abbe_number": null, "onset_of_direct_absorption_at_1_per_μm_eV": 2.72, "onset_above_band_gap_eV": 0.05, "onset_of_direct_absorption_at_10_per_μm_eV": 3.86, "direct_absorption_at_589_nm_per_μm": 0, "efficiency_of_an_ideal_solar_cell_0.5_μm_thick_by_direct_absorption_percent": 7.9}, "ground_state": {"method": "r²SCAN", "program": "our DFT code", "energy_above_hull_meV_per_atom": 39, "magnetic_order_without_4f_moments": "none"}, "notes_on_the_results": {"notes": ["Every transition is moved up by 0.77 eV, which makes the least direct gap 2.67 eV, as in HSE06. That is also its band gap.", "The transition across r²SCAN's least direct gap, at Γ, is allowed: its Kane energy 2|p|²/m is 1.79 eV, as a mean over polarisations (2.7 across c and 0.00 along c). That is summed over the 2 transitions within about 0.03 eV of the lowest.", "Some polarisation reaches 1 per μm at 2.70 eV, and at 3.27 eV all of them do, a spread of 0.57 eV. By axis, it is first reached at 2.70 eV across c and 3.27 eV along c.", "Up to 10 eV, the mean ε₂, smoothed by 0.1 eV, has peaks of 6.8 at 5.3 eV, 7.4 at 6.3 eV and 10 at 7.4 eV.", "The mean index rises by 0.1271 from 656 to 486 nm, for an Abbe number of 12.7, which doesn't count, since the crystal absorbs at or near those wavelengths.", "Sunlight (AM1.5G) offers 4.3 mA/cm² above the band gap of 2.67 eV, of which a film 500 nm thick on a mirror, with no reflection at its front, absorbs 3.6. With only the radiative loss of a perfect absorber with that gap, a film's efficiency would be 7.9%."]}, "run_times": {"this_property": ["Our DFT code, HSE06 single point with band energies (8 atoms, 72 k-points, bands at 1 k-point): 28 s on 16 vCPUs (Intel Xeon).", "Our DFT code, r²SCAN single point with independent-particle optics (8 atoms, 128 k-points, 78 bands, k·p interpolation between the k-points): 48 s on 4 vCPUs (Intel Xeon).", "Our DFT code, r²SCAN single point with independent-particle optics (8 atoms, 128 k-points, 1 k-point for the optics, 23 empty bands): 18 s on 4 vCPUs (Intel Xeon).", "Together these used 12 vCPU-minutes."]}}